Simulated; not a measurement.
{"formula": "AgBi2", "space_group": "C2/m", "property": "orbital make-up of the electronic states", "method": {"name": "r²SCAN+rVV10, with Löwdin's projections of the states", "program": "our DFT code", "known_error": "In our tests on 61 crystals, our DFT code and VASP agreed within 0.05 eV on a centre and 1 point on a share nine times in ten, but another choice of orbitals often changes a share by 10 to 60% of itself, and typically moves a centre by 0.1 eV, or by 0.3 for an early metal's d and 0.7 for a metal's p."}, "notes": ["Our DFT code projects the states on free atoms' orbitals, made orthogonal by Löwdin's method, and our own script averages over energy, so counts and shares are approximate.", "A shell's centre is the mean energy of the middle 80% of its filled states, over all its element's atoms, and its marks are the means around their 10% and 90% points. Its count includes its share of the bonds, so a formally empty shell has one too.", "Energies are from the Fermi level, and states are counted down to −12 eV, or −17 for Bi 6s and Bi 6p. A shell may have gaps between its marks, so its centre is a mean and needn't be a level. Weight in a distant band can pull a mark far out, and the centre too.", "Densities of states are of both spins, and are converged to about 5%, except beside narrow peaks and in dips. Those at the Fermi level are averaged over about 0.1 eV, so beside a steep edge they take in its tail.", "The rest of the states lies in shells that aren't named, such as most elements' outer s, or in no orbital, as between the atoms. Most metals' empty p shells aren't projected on, so their neighbours' counts and shares take in part of that weight.", "These states are calculated without spin–orbit coupling, which would split Bi 6p."], "values": {"filled_shells": {"Ag 4d": {"electrons_per_atom": 9.8, "centre_eV": -5.04, "lower_mark_eV": -5.5, "upper_mark_eV": -4.0}, "Bi 6s": {"electrons_per_atom": 1.9, "centre_eV": -10.96, "lower_mark_eV": -12.7, "upper_mark_eV": -5.4}, "Bi 6p": {"electrons_per_atom": 3.2, "centre_eV": -2.96, "lower_mark_eV": -6.9, "upper_mark_eV": -0.6}}, "states_at_the_fermi_level_per_eV_per_atom": 0.41, "mean_states_per_eV_per_atom_in_ranges_from_the_fermi_level": {"−1.5 to 0 eV": 0.42, "−0.3 to 0 eV": 0.42, "0 to 0.3 eV": 0.4, "0 to 1.5 eV": 0.41}, "shares_at_the_fermi_level_percent": {"Bi 6p": 83, "Bi 6s": 5, "Ag 4d": 5, "the rest": 7}, "states_at_the_fermi_level_per_eV_per_atom_of_its_element": {"Ag 4d": 0.06, "Bi 6s": 0.03, "Bi 6p": 0.5}}, "structure": {"cell": {"a": 4.819, "b": 4.653, "c": 7.5, "beta": 104.14}, "sites": [["Ag", "2a", 0, 0, 0], ["Bi", "4i", 0.4521, 0, 0.7102]], "relaxed_in": "r²SCAN+rVV10", "starting_structure": "a calculated one from the Alexandria database"}, "ground_state": {"method": "r²SCAN+rVV10", "program": "our DFT code", "energy_above_hull_meV_per_atom": 132, "magnetic_order": "none"}, "notes_on_the_results": {"notes": ["Within 1.5 eV of the Fermi level the density of states, per eV and atom and averaged over about 0.1 eV, is highest (0.51) at the upper end of that range. Within 1.5 eV of the Fermi level it is lowest (0.36) at +0.70 eV."]}, "run_times": {"this_property": ["Our DFT code, r²SCAN+rVV10 single point with density of states (3 atoms, 605 k-points, 3,600-point k-mesh for the density of states): 15 s on 16 vCPUs (AMD EPYC)."]}}